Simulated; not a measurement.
{"formula": "Li3BS3", "space_group": "Pnma", "property": "point defect", "of": {"defect": "Cl on S's site", "site": ["S", "8d", 0.078, 0.5939, 0.2417]}, "method": {"name": "r²SCAN supercell at one k-point, searched from several starting structures in PBEsol, corrected for its size, and set against HSE06's band edges", "program": "VASP 6.6.1, with our DFT code for the band edges and the permittivity, and pydefect 0.10.1 for the correction"}, "notes": ["Charges from +1 to −1 were calculated, in a supercell of 56 atoms whose images lie 10.2 Å apart. There, at one mean-value k-point, away from Γ, VASP relaxed twelve defect structures with PBEsol, and then, with r²SCAN, the best at each charge that the defect held. A relaxation stops, often at its first step in the second functional, once it is predicted to gain under 4 meV more in the first or 8 meV in the second, and that gain is counted. One that runs out of steps may have up to 50 meV left. The size correction (after Kumagai and Oba) uses a static permittivity of 5.4 to 7.3 by axis. Of two sites it is on the one that is lowest at a charge of +1, by 0.02 eV in PBEsol. Its other charges were started only there, and on another site its levels may differ.", "The remaining notes are on the crystal's structure and ground state.", "The gap in r²SCAN is typically 20 to 30% too narrow, by our tests."], "caution": "Some of these results are doubtful; see the notes after them.", "values": {"host_band_gap_eV": 4.13, "stable_charges": [1, 0, -1], "transition_levels": [{"charges": "+1/0", "above_valence_band_eV": 2.9, "below_conduction_band_eV": 1.23}, {"charges": "0/-1", "above_valence_band_eV": 3.27, "below_conduction_band_eV": 0.87}], "formation_energy_with_fermi_level_at_valence_band_top_eV": {"+1": -0.35, "0": 2.56, "-1": 5.83}, "formation_energy_with_fermi_level_in_mid_gap_eV": 1.72, "growth_for_these_energies": {"favours_the_defect": "most", "chemical_potentials_from_elements_at_0_K_eV": {"Cl": -2.27, "S": -0.79}, "in_equilibrium_with": ["solid Li₂S from the Materials Project", "solid LiCl from the Materials Project", "solid Li₄B₉S₉ (structure by analogy)"]}, "unpaired_electrons": {"+1": 0, "0": 1, "-1": 0}, "capture_of_a_carrier": {"charge_before": 0, "captures": "hole", "zero_phonon_line_eV": 2.9, "relaxation_energy_eV": 2.12, "mean_phonon_energy_meV": 46, "huang_rhys_factor": 46.5, "classical_barrier_to_nonradiative_capture_eV": 0.07, "emission_peak_if_radiative_eV": null, "emission_width_at_300_K_eV": null}}, "structure": {"cell": {"a": 8.117, "b": 10.099, "c": 6.164}, "sites": [["Li", "4c", 0.0045, 0.25, 0.0479], ["Li", "8d", 0.17, 0.5095, 0.6039], ["B", "4c", 0.3809, 0.25, 0.8824], ["S", "4c", 0.2976, 0.25, 0.1584], ["S", "8d", 0.078, 0.5939, 0.2417]], "relaxed_in": "r²SCAN", "starting_structure": "a measured one from the Crystallography Open Database"}, "ground_state": {"method": "r²SCAN", "program": "our DFT code", "energy_above_hull_meV_per_atom": 0, "magnetic_order": "none"}, "notes_on_the_results": {"notes": ["Aligned by the mean electrostatic potential, HSE06's valence-band top lies 0.46 eV below r²SCAN's, and its conduction-band bottom 0.18 eV above r²SCAN's, whose gap is 3.49 eV with the supercell's settings. Unless it is said below, a deep level stays put while those edges move, so its depth changes by that edge's shift.", "At a charge of +1, it has 1 B at 1.89 Å and 2 Li at 2.65 to 2.72 Å, where S had 1 B at 1.83 Å and 4 Li at 2.45 to 2.50 Å (of which 2 Li are now 2.79 to 2.84 Å away). At a charge of 0, with one unpaired electron and 63% of the atoms' spin on one B, it has 5 Li at 2.34 to 2.78 Å, where S had 1 B at 1.83 Å and 4 Li at 2.45 to 2.50 Å (of which 1 B is now 2.86 Å away), and lies 0.5 Å off the site, and one Li atom has moved 1.0 Å off its site. At a charge of −1, it has 5 Li at 2.29 to 2.65 Å, where S had 1 B at 1.83 Å and 4 Li at 2.45 to 2.50 Å (of which 1 B is now 3.01 Å away), and lies 0.7 Å off the site, and one Li atom has moved 1.3 Å off its site.", "At a charge of 0 the defect can capture a hole from the valence-band top, which frees 2.90 eV. The atoms then move, by 6.1 amu^½ Å in mass-weighted distance, and give 2.12 eV to phonons, so the emission peaks at 0.78 eV. Of that relaxation, 0.25 eV is the correction for the cell's size, mostly for the ions' polarisation beyond it. The motion and its forces are only those within the cell. By the forces that set off that motion, the phonons' mean energy is 46 meV, and so the Huang–Rhys factor is 47. That makes the band 0.73 eV wide at half its height in the cold, and 0.87 eV at 300 K. The two states' parabolas cross 0.07 eV up, which is the classical barrier to capture without light. Any error in HSE06's gap passes into these energies. Stiff modes rule the phonons' mean energy, so the Huang–Rhys factor is a lower bound. By these energies so much of what the capture frees goes to phonons that it would hardly give light, so its peak and width are only for information. The hole is taken from its band's edge, though by this method it first traps itself in this crystal, by 0.45 eV, which would lower the zero-phonon line by as much. In our tests in GaN, this method's emission peaks were 0.15 to 0.9 eV too low.", "Cl₂ is taken as no richer than at 1000 K and 1 bar, and all else is at 0 K. With the Fermi level less than 0.35 eV above the valence-band top its energy is below zero, so it would form until it had pushed the Fermi level back.", "Only the nearest neighbours are listed, so longer bonds may be left out. HSE06 often makes so wide a gap too narrow, by a few tenths of an eV or, in the widest, by over 2 eV, so levels may lie further from one edge or both than is given, and one just inside the true gap may be missed. The edges' error also passes into the formation energies of charged states, and of those with a shallow or localised carrier.", "The remaining notes are on the crystal's structure and ground state.", "Only estimates put some other structures of this formula higher, so one may still be lower. They rest partly on a stored DFT result in ABINIT's r²SCAN, shifted by a fit to the scale of our DFT code's r²SCAN, and partly on a structure that a learned potential relaxed, and DFT didn't."], "on_the_method": {"known_error": "Twenty donors' levels were 0.15 eV from measured ones on average, but the seven deeper than 0.1 eV were 0.4 off and the worst 1.4; formation energies were 0.5 eV off for Schottky and Frenkel pairs, nearly all in halides, and a like calculation of neutral oxygen vacancies was 0.8 eV off."}}, "run_times": {"this_property": ["Our DFT code, r²SCAN single point (28 atoms, 24 k-points): 9 s on 4 vCPUs (AMD EPYC).", "Our DFT code, HSE06 single point with band energies (28 atoms, 12 k-points, bands at 4 k-points): 93 s on 16 vCPUs (AMD EPYC).", "Our DFT code, r²SCAN single point with band energies (28 atoms, 54 k-points, bands at 4 k-points): 5 s on 16 vCPUs (AMD EPYC).", "Our DFT code, r²SCAN DFPT Γ-point phonons, permittivity and Born charges with their ground state (28 atoms, 24 k-points, further k-points of its own for the field's response): 48 s on 16 vCPUs (AMD EPYC).", "pydefect, finite-size charge corrections, 13 runs: 2 to 8 s each on 4 vCPUs (AMD EPYC), summing to 49 s.", "Its runs, timed or not, include those on the perfect crystal, and any on an element, but not those behind its hull of competing phases."]}}